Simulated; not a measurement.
{"formula": "CsKFe2Br8", "space_group": "P-1", "property": "relaxed structure and formation energy", "method": {"name": "r²SCAN+U+rVV10 (U = 2.5 eV on Fe)", "program": "dft", "known_error": "On oxides and halides with a U in our tests, it missed measured formation enthalpies by 0.03 eV per atom and volumes by 2% on average. Its competing phases and elements may have used any of our builds. Put on one zero, their energies agreed within 0.13 meV per atom in nine of ten, but about one magnetic run in fifty ended in another state."}, "notes": ["A learned potential took the relaxation's first steps, and DFT finished it. No distortion of lower symmetry was looked for, except any that an order of spins or orbitals brings, so the crystal may be unstable against one.", "The hull is built from a list of measured and predicted phases of these elements, in the same method. Most of those were relaxed by a learned potential and then loosely by DFT, which in a few left the potential's cell as it was.", "The energies of the metals with a U, and of O₂, F₂ and Cl₂, each have a shift that is fitted to measured formation enthalpies.", "A label such as Br1 counts that element's sites, in the structure's order.", "The formation energy is relative to bcc Cs, bcc K, Fe's fitted energy and solid Br₂.", "Our list of phases has no other structure of this formula, so none was compared.", "Its gap is called direct or indirect in the zone of the magnetic cell, which is twice as large as the crystal's primitive cell and folds its bands.", "In our tests on five chlorides and bromides, the gap in r²SCAN with a U was up to 1.5 eV too narrow.", "r²SCAN+U+rVV10 can choose the wrong magnetic order, or give one to a crystal that really has none."], "values": {"formation_energy_eV_per_atom": -1.123, "energy_above_hull_meV_per_atom": 36, "band_gap_eV": 2.28, "gap_is_direct": false, "least_direct_gap_eV": 2.31, "density_g_per_cm3": 3.45, "volume_Å3_per_atom": 37.06, "magnetic_order": "antiferromagnetic", "kind_of_order_is_decided_in_this_method": true, "net_moment_μB_per_formula_unit": 0.0, "dimensions_of_bonding": 3, "is_polar": false, "nearest_neighbours_Å": {"Fe–Br": 2.35, "K–Br": 3.25, "Cs–Br": 3.55}, "neighbours": {"Cs": "8 Br at 3.55 to 3.75 Å", "K": "8 Br at 3.25 to 3.86 Å", "Fe": "4 Br (1 at 2.35 and 3 at 2.36 Å) [FeBr₄ tetrahedron, angles 107 to 116°]", "Br1 and Br2": "1 Fe at 2.36 Å, 1 K at 3.25 to 3.52 Å and 1 Cs at 3.55 to 3.74 Å", "Br3": "1 Fe at 2.35 Å and 2 K at 3.46 and 3.86 Å", "Br4": "1 Fe at 2.36 Å and 2 Cs at 3.72 and 3.75 Å"}, "lowest_mixture_of_other_formulas": [{"formula": "KFeBr4", "space_group": "Pnna", "share_of_atoms": 0.5, "formation_energy_eV_per_atom": -1.126, "structure_is_by_analogy": true}, {"formula": "Cs3Fe2Br9", "space_group": "P6_3/mmc", "share_of_atoms": 0.389, "formation_energy_eV_per_atom": -1.343}, {"formula": "FeBr3", "space_group": "R-3", "share_of_atoms": 0.111, "formation_energy_eV_per_atom": -0.658, "structure_is_from": "the Materials Project"}], "energy_above_that_mixture_meV_per_atom": 36}, "structure": {"cell": {"a": 6.354, "b": 6.559, "c": 11.255, "alpha": 88.41, "beta": 86.96, "gamma": 71.72}, "sites": [["Cs", "1a", 0, 0, 0], ["K", "1b", 0, 0, 0.5], ["Fe", "2i", 0.4758, 0.4218, 0.2615], ["Br", "2i", 0.139, 0.6332, 0.7391], ["Br", "2i", 0.2896, 0.7942, 0.2607], ["Br", "2i", 0.3813, 0.2708, 0.4397], ["Br", "2i", 0.4068, 0.2732, 0.085]], "relaxed_in": "r²SCAN+U+rVV10 (U = 2.5 eV on Fe)", "before_relaxation": {"source": "a calculated one from the Alexandria database", "space_group": "C2/m", "cell": {"a": 11.533, "b": 7.791, "c": 11.574, "beta": 95.72}, "sites": [["Cs", "2a", 0, 0, 0], ["K", "2c", 0, 0, 0.5], ["Fe", "4i", 0.4215, 0, 0.7359], ["Br", "4i", 0.2982, 0, 0.562], ["Br", "4i", 0.3262, 0, 0.9065], ["Br", "8j", 0.0439, 0.2552, 0.7375]]}}, "notes_on_the_results": {"notes": ["The crystal's relaxation began in space group C2/m with 12 atoms in the primitive cell, and didn't keep that symmetry.", "Occupations of the d shells' natural orbitals, out of 1 for each spin, with U = 2.5 eV on Fe: Fe, majority 1.00 × 5 and minority 0.28, 0.27, 0.25, 0.12 × 2."]}, "run_times": {"relaxation_and_ground_state": ["The learned potential PET-OMat, first guess at the structure, which DFT may not use (12 atoms): 17 s on 4 vCPUs (AMD EPYC).", "r²SCAN+U+rVV10 single point, 7 runs (12 atoms): from 6 s (24 k-points, light settings) to 21 s (24 k-points, spin-polarised, light settings) on 4 vCPUs, summing to 95 s.", "r²SCAN+U+rVV10 single point, 23 runs (spin-polarised, light settings): from 5 s (24 atoms, 12 k-points) to 20 s (24 atoms, 18 k-points) on 16 vCPUs, summing to 4.2 min.", "r²SCAN+U+rVV10 relaxation, 6 runs (spin-polarised): from 7 s (12 atoms, 24 k-points, 2 steps) to 2.5 min (24 atoms, 64 k-points, 8 steps) on 16 vCPUs, summing to 5.6 min.", "r²SCAN+U+rVV10 single point with band energies, 3 runs (24 atoms, 64 k-points, spin-polarised): from 29 s (bands at 15 k-points) to 56 s (bands at 85 k-points) on 16 vCPUs (AMD EPYC), summing to 2.1 min.", "Together these used 3.3 vCPU-hours."]}}